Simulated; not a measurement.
{"formula": "La7AgMn8O23", "space_group": "Pm", "property": "orbital make-up of the electronic states", "method": {"name": "r²SCAN+U (U = 1.7 eV on Mn), with Löwdin's projections of the states", "program": "our DFT code", "known_error": "In our tests on eleven compounds of Cr to Ni, VASP's U, which acts on other orbitals than our DFT code's, gave the d states 1 to 9 points more of the valence edge, in one made the lowest empty state another band's, and moved the d states' centre up by up to 0.4 eV and the anion's p down by up to 0.6 in the five where those were compared, while another choice of orbitals often changes a share by 10 to 60% of itself."}, "notes": ["Our DFT code projects the states on free atoms' orbitals, made orthogonal by Löwdin's method, and our own script averages over energy, so counts and shares are approximate.", "A shell's centre is the mean energy of the middle 80% of its filled states, over all its element's atoms, and its marks are the means around their 10% and 90% points. Its count includes its share of the bonds, so a formally empty shell has one too.", "What a shell has below the lowest energy that is counted, as in the 2s bands of N, O and F, is left out, so its count can be short.", "Energies are from the Fermi level, and states are counted down to −12 eV. A shell may have gaps between its marks, so its centre is a mean and needn't be a level. Weight in a distant band can pull a mark far out, and the centre too.", "The U lowers the filled states of the shell that it acts on and raises the empty ones, so these figures depend on its size.", "Densities of states are of both spins, and are converged to about 5%, except beside narrow peaks and in dips. Those at the Fermi level are averaged over about 0.1 eV, so beside a steep edge they take in its tail.", "The rest of the states lies in shells that aren't named, such as most elements' outer s, or in no orbital, as between the atoms. Most metals' empty p shells aren't projected on, so their neighbours' counts and shares take in part of that weight.", "The d shell of La is wide enough to take in part of the neighbours' states, so its weight in the filled states and at the Fermi level can be too high.", "The f shell of La is empty in the free atom, so its count is mixed in from other states, and its weight in the filled states and at the Fermi level depends much on the projection.", "The remaining notes are on the crystal's structure and ground state.", "r²SCAN+U can choose the wrong magnetic order, or give one to a crystal that really has none."], "caution": "The crystal's structure or ground state is in some doubt; see the notes after the results.", "values": {"filled_shells": {"Ag 4d": {"electrons_per_atom": 9.9, "centre_eV": -3.13, "lower_mark_eV": -4.4, "upper_mark_eV": -2.0}, "La 5d": {"electrons_per_atom": 1.2, "centre_eV": -4.34, "lower_mark_eV": -6.2, "upper_mark_eV": -2.4}, "La 4f": {"electrons_per_atom": 0.2, "centre_eV": -3.39, "lower_mark_eV": -5.6, "upper_mark_eV": -2.1}, "Mn 3d": {"electrons_per_atom": 4.9, "centre_eV": -4.35, "lower_mark_eV": -6.4, "upper_mark_eV": -1.5}, "O 2p": {"electrons_per_atom": 4.9, "centre_eV": -3.96, "lower_mark_eV": -6.2, "upper_mark_eV": -2.1}}, "states_at_the_fermi_level_per_eV_per_atom": 0.094, "mean_states_per_eV_per_atom_in_ranges_from_the_fermi_level": {"−1.5 to 0 eV": 0.12, "−0.3 to 0 eV": 0.11, "0 to 0.3 eV": 0.1, "0 to 1.5 eV": 0.1}, "shares_at_the_fermi_level_percent": {"Mn 3d": 48, "O 2p": 43, "La 5d": 1, "La 4f": 1, "the rest": 7}, "states_at_the_fermi_level_per_eV_per_atom_of_its_element": {"Ag 4d": 0.003, "La 5d": 0.007, "La 4f": 0.003, "Mn 3d": 0.22, "O 2p": 0.068}}, "structure": {"cell": {"a": 7.817, "b": 7.838, "c": 7.819, "beta": 90.02}, "sites": [["Ag", "1a", 0, 0, 0], ["La", "1a", 0.0077, 0, 0.4791], ["La", "1a", 0.4755, 0, 0.0035], ["La", "1a", 0.5034, 0, 0.497], ["La", "1b", 0.4744, 0.5, 0.5024], ["La", "1b", 0.4827, 0.5, 0.0108], ["La", "1b", 0.9799, 0.5, 0.0164], ["La", "1b", 0.9861, 0.5, 0.5166], ["Mn", "2c", 0.2377, 0.2467, 0.7575], ["Mn", "2c", 0.2394, 0.2499, 0.2522], ["Mn", "2c", 0.7425, 0.2461, 0.2534], ["Mn", "2c", 0.7426, 0.2543, 0.7567], ["O", "1a", 0.194, 0, 0.7388], ["O", "1a", 0.2763, 0, 0.2755], ["O", "1a", 0.6943, 0, 0.2262], ["O", "1b", 0.2108, 0.5, 0.2366], ["O", "1b", 0.2883, 0.5, 0.766], ["O", "1b", 0.6933, 0.5, 0.6982], ["O", "1b", 0.7755, 0.5, 0.2899], ["O", "2c", 0.224, 0.2692, 0.5062], ["O", "2c", 0.2715, 0.2425, 0.0043], ["O", "2c", 0.4935, 0.2835, 0.2755], ["O", "2c", 0.5034, 0.1896, 0.7445], ["O", "2c", 0.7205, 0.2917, 0.9989], ["O", "2c", 0.7651, 0.1939, 0.5164], ["O", "2c", 0.9839, 0.3032, 0.7685], ["O", "2c", 0.9895, 0.2214, 0.2398]], "relaxed_in": "r²SCAN+U (U = 1.7 eV on Mn)", "starting_structure": "a calculated one from the Open Quantum Materials Database"}, "ground_state": {"method": "r²SCAN+U", "program": "our DFT code", "energy_above_hull_meV_per_atom": 55, "magnetic_order": "ferromagnetic"}, "notes_on_the_results": {"notes": ["Within 1.5 eV of the Fermi level the density of states, per eV and atom and averaged over about 0.1 eV, is highest (0.19) at −0.95 eV. It stays above half of that from −1.28 to −0.03 eV. Within 1.5 eV of the Fermi level it is lowest (0.042) at −1.45 eV.", "The remaining notes are on the crystal's structure and ground state.", "The electrons with a U may settle in several states, and this is the lowest that a search found in this cell.", "The crystal comes out as a metal with its U, which suits insulators: a U favours moments, and an order of charges or orbitals that would open a gap can be missed.", "r²SCAN+U can leave a compound of trivalent Mn without a gap, and in another magnetic order, where the real one is an insulating antiferromagnet.", "The search for its ground state included starts in which octahedra of Mn had been given a Jahn–Teller distortion, and the lowest state came from those. Other distortions weren't searched for, so the crystal may be unstable against one.", "Its competing phases had fewer starts in their searches, so one with Mn may have a lower state too, which would raise the energy above the hull."]}, "run_times": {"this_property": ["Our DFT code, r²SCAN+U single point with density of states (39 atoms, 5×5×5 k-mesh, 9×9×9 k-mesh for the density of states, spin-polarised): 18 min on 16 vCPUs (Intel Xeon)."]}}